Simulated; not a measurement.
{"formula": "Sr2AuP", "space_group": "R-3m", "property": "effective masses", "method": {"name": "r²SCAN+rVV10 without spin–orbit coupling or phonons, as the bare bands' conductivity masses, averaged over each edge's carriers at 300 K", "program": "The DFT code and BoltzTraP2 26.3.1", "known_error": "We have no test on bands as narrow as its holes', whose masses depend strongly on the functional, and whose real carriers often hop as small polarons, while in our tests the electrons' masses of 12 semiconductors were 8% off HSE06's."}, "notes": ["A carrier's mass is the harmonic mean over directions.", "The distance to the next band is the least at one k-point, among the states within 0.1 eV of the edge.", "Spin–orbit coupling on its heavy atoms can change the masses markedly.", "Spin–orbit coupling splits a degenerate valence top, and can make the holes' density-of-states mass lighter.", "Coordinates of k are in the reciprocal axes of the conventional cell."], "caution": "The crystal's structure or ground state is in some doubt; see the notes after the results.", "structure": {"cell": {"a": 4.504, "c": 21.026}, "sites": [["Sr", "6c", 0, 0, 0.2391], ["Au", "3a", 0, 0, 0], ["P", "3b", 0, 0, 0.5]], "relaxed_in": "r²SCAN+rVV10", "starting_structure": "a calculated one from the Alexandria database"}, "values": {"electron_mass_mₑ": 0.28, "electron_masses_by_direction_mₑ": {"in the ab plane": 0.31, "along c": 0.24}, "electron_density_of_states_mass_mₑ": 0.62, "effective_density_of_conduction_states_at_300_K_per_cm3": 1.2e+19, "conduction_bottom_at": "zone-boundary point k = (0.5, 0, 0.5)", "distance_to_the_next_conduction_band_eV": 1.26, "hole_mass_mₑ": 3.5, "hole_masses_by_direction_mₑ": {"in the ab plane": 3.7, "along c": 3.2}, "hole_density_of_states_mass_mₑ": 6.7, "effective_density_of_valence_states_at_300_K_per_cm3": 4.4e+20, "valence_top_at": "zone-boundary point k = (0, 0, 1.5)", "distance_to_the_next_valence_band_eV": 0.0}, "ground_state": {"method": "r²SCAN+rVV10", "program": "dft", "energy_above_hull_meV_per_atom": 94, "magnetic_order": "none"}, "notes_on_the_results": {"notes": ["Two bands meet at the valence top, to within 5 meV.", "The remaining notes are on the crystal's structure and ground state.", "Another structure of this formula, one from Alexandria in space group P2_1/m, lies 57 meV per atom below the crystal.", "At its size, the gap in r²SCAN+rVV10 is typically 20 to 40% too narrow, by our tests, and can be under half the real one."]}, "run_times": {"this_property": ["r²SCAN+rVV10 single point with band energies, 4 runs (4 atoms, 196 k-points): from 8 s (bands at 254 k-points) to 13 s (bands at 58 k-points) on 4 vCPUs (Intel Xeon), summing to 39 s.", "r²SCAN+rVV10 single point with band energies, 2 runs (4 atoms, 196 k-points, bands at 320 k-points): 7 to 8 s each on 16 vCPUs (Intel Xeon).", "BoltzTraP2, band interpolation and Boltzmann transport (4 atoms, 4 bands, 811 irreducible k-points): 37 s on 4 vCPUs (Intel Xeon).", "Together these used 9.1 vCPU-minutes."]}}